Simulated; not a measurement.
{"material": "amorphous Hf₅₆Al₃₅Si₉ oxide", "nominal_atomic_percent": {"Al": 12.39, "Hf": 19.82, "O": 64.6, "Si": 3.19}, "how_its_cells_were_made": "The learned potential PET-MAD-S 1.6 cooled 6 melts of about 98 atoms (starting temperature 4100 to 4400 K) at 91 to 97 K/ps, with its pressure corrected to DFT's, to 45% of their starting temperature, and then to 300 K in a few ps. VASP, in r²SCAN+rVV10 without spin, then relaxed each glass's atoms and volume at 0 K. Springs kept the hot anions from pairing. So fast a quench leaves more disorder than a real glass has, and the composition may really crystallise or unmix.", "cell": "Number 2 of 6. One cell's values scatter about the glass's.", "atoms_in_the_cell": {"Al": 12, "Hf": 19, "O": 62, "Si": 3}, "structure": {"method": "A learned potential's quench, last relaxed in r²SCAN+rVV10 by our DFT code.", "cubic_cell_side_angstrom": 10.54, "positions_angstrom": {"Al": [[5.93, 6.43, 6.22], [8.63, 7.19, 9.56], [4.9, 5.01, 0.22], [8.76, 1.96, 4.57], [4.05, 7.54, 2.31], [0.94, 3.54, 6.93], [3.74, 8.1, 7.58], [4.81, 0.89, 8.66], [1.56, 7.65, 4.26], [9.86, 8.48, 6.77], [5.85, 2.63, 2.09], [8.94, 5.58, 6.93]], "Hf": [[7.11, 1.01, 10.48], [1.81, 1.99, 4.61], [10.24, 9.73, 3.55], [10.33, 4.91, 3.95], [10.06, 10.2, 10.07], [0.17, 6.78, 1.11], [10.01, 3.13, 9.44], [9.83, 1.96, 2.06], [8.02, 4.78, 0.96], [2.52, 3.97, 2.11], [5.69, 1.8, 5.58], [3.62, 9.95, 4.95], [6.76, 10.12, 2.83], [5.05, 4.84, 3.78], [6.41, 3.78, 8.39], [6.96, 9.48, 7.71], [5.9, 8.3, 0.16], [1.62, 0.3, 7.93], [7.48, 7.0, 2.96]], "O": [[7.5, 7.02, 0.82], [8.27, 9.08, 6.36], [10.28, 1.07, 4.38], [2.66, 6.88, 7.06], [9.77, 8.24, 10.47], [1.76, 9.77, 9.9], [5.85, 2.91, 3.83], [8.21, 10.42, 8.99], [2.41, 2.96, 0.39], [4.07, 4.24, 9.34], [4.63, 3.82, 1.56], [9.4, 5.69, 10.18], [5.6, 10.13, 9.58], [10.47, 10.49, 1.72], [3.04, 9.62, 6.92], [5.36, 3.24, 6.82], [5.38, 7.97, 6.9], [9.85, 3.62, 0.84], [2.5, 4.2, 6.59], [5.75, 2.12, 9.42], [8.21, 0.95, 3.12], [0.47, 3.53, 5.18], [0.62, 7.96, 2.78], [9.06, 3.35, 3.48], [9.38, 7.07, 7.82], [7.12, 5.44, 7.17], [1.24, 1.74, 6.65], [9.27, 5.9, 5.24], [5.79, 8.2, 2.5], [4.39, 5.63, 5.63], [7.28, 9.7, 0.9], [7.66, 1.83, 5.84], [4.73, 6.67, 0.68], [5.52, 10.38, 4.4], [3.21, 1.64, 8.73], [0.36, 8.54, 5.28], [1.67, 6.0, 4.84], [6.43, 6.36, 4.56], [5.72, 0.95, 1.68], [9.91, 4.21, 7.53], [7.06, 7.9, 9.05], [3.23, 3.49, 3.88], [8.39, 8.8, 3.38], [3.25, 8.17, 3.94], [3.67, 5.86, 2.8], [1.04, 5.3, 2.24], [5.57, 0.37, 7.14], [0.38, 1.34, 9.16], [7.3, 2.85, 1.14], [1.42, 3.63, 8.73], [3.64, 8.89, 1.19], [1.94, 10.51, 4.05], [9.1, 1.33, 0.25], [3.86, 8.25, 9.29], [8.11, 2.98, 8.93], [6.61, 5.15, 2.43], [1.86, 7.22, 0.21], [1.14, 2.55, 2.69], [6.51, 4.93, 10.06], [9.16, 5.95, 2.42], [0.09, 9.58, 7.92], [3.63, 1.37, 5.36]], "Si": [[2.84, 3.15, 9.4], [2.78, 5.65, 6.05], [2.72, 8.56, 10.43]]}}, "density": {"method": "The volume that VASP's r²SCAN+rVV10 gave after the learned potential's quench.", "known_error": "It was 4% from the measured density (root mean square) in 45 oxide glasses and dense films.", "g_per_cm3": 6.8}, "thermal_conductivity": {"method": "Calculated by the harmonic theory of Allen and Feldman, in r²SCAN+rVV10 without spin, by our plane-wave PAW DFT code. That relaxed the cell's atoms again at its volume, to 0.003 eV/Å, and found its force constants by perturbation theory, at 500 eV and Γ. They were interpolated to 4×4×4 wavevectors, with the long-ranged forces of the Born charges. A mode's diffusivity sums its couplings to the others by the heat flux, and we gave that sum's delta function a Gaussian's standard deviation of 1.3 meV, which is four spacings of the lower half of the modes. The modes have Bose–Einstein statistics, and the structure is frozen at every temperature. Anharmonicity, the long free paths of sound waves, any electrons' heat and a film's interfaces are left out.", "known_error": "It usually reads low, and it failed its check on films. For about 55 bulk oxide glasses at room temperature, it gave a median 0.8 of the measured value, and 0.65 to 1.1 for eight in ten. About a quarter of those were measured as diffusivities, which we multiplied by our own heat capacities. For 19 oxide and nitride films the median was 0.8 too, but that range was 0.5 to 1.6, and it predicted the changes between one laboratory's films no better than assuming none. In–Zn and In–Ga–Zn oxides read 0.45 to 0.75, and no oxide of Hf or Zr could be checked. Other temperatures are nearly unchecked, and the cold values can be much lower still, as Si₃N₄'s was at 100 K.", "at_300_k_w_per_m_k": 0.765, "along_x_y_and_z_at_300_k_w_per_m_k": [0.79, 0.773, 0.733], "by_temperature_w_per_m_k": {"100 K": 0.339, "150 K": 0.487, "200 K": 0.606, "250 K": 0.697, "300 K": 0.765, "400 K": 0.855, "500 K": 0.907, "600 K": 0.939}}, "dielectric_response": {"method": "Perturbation theory in r²SCAN+rVV10 by our DFT code, on a shifted 2×2×2 mesh, with the ions' part from the harmonic modes at Γ. One soft mode can dominate that part in a cell.", "known_error": "These weren't themselves checked against measurements. In 356 oxide cells both constants were a median 2% above those of a method in VASP, whose static constant erred by about 25% against measured oxides. That one was 1.6 to 1.8 times too high for five of nine films with much La or Zr, and only 0.4 to 0.6 of the four highest measured constants, those of Nb₂O₅, SrTa₂O₆, LaLuO₃ and a bismuth borate.", "electronic_dielectric_constant": 3.59, "static_dielectric_constant": 12.9, "mean_born_charges_e": {"Al": 2.88, "Hf": 4.76, "O": -2.19, "Si": 3.5}}, "run_times": ["r²SCAN+rVV10 relaxation, perturbation theory with a field and Allen–Feldman sums in our DFT code (96 atoms): 537 s on 16 vCPUs (AMD EPYC)."]}